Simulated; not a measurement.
{"formula": "Y2N", "space_group": "R-3m", "property": "relaxed structure and formation energy", "method": {"name": "r²SCAN+rVV10", "program": "dft", "known_error": "On layered crystals in our tests, it missed measured formation enthalpies by 0.08 eV per atom and volumes by 1.9% on average. Its competing phases and elements may have used any of our builds. Put on one zero, their energies agreed within 0.13 meV per atom in nine of ten, but about one magnetic run in fifty ended in another state."}, "notes": ["A learned potential took the relaxation's first steps, and DFT finished it. No distortion of lower symmetry was looked for, except any that an order of spins or orbitals brings, so the crystal may be unstable against one.", "The hull is built from a list of measured and predicted phases of these elements, in the same method. Most of those were relaxed by a learned potential and then loosely by DFT, which in a few left the potential's cell as it was.", "In our tests the cohesive energies of 22 transition metals missed by 0.4 eV per atom on average, and a compound carries its elements' errors in proportion.", "The states at the Fermi level are averaged over about 0.1 eV.", "Our list of phases has no other structure of this formula, so none was compared."], "caution": "Some of these results are doubtful; see the notes after them.", "values": {"formation_energy_eV_per_atom": -1.276, "energy_above_hull_meV_per_atom": 81, "cohesive_energy_eV_per_atom": 5.77, "band_gap_eV": 0.0, "states_at_fermi_level_per_eV_per_atom": 0.34, "unenhanced_sommerfeld_coefficient_mJ_per_K2_per_mol_of_atoms": 0.8, "density_g_per_cm3": 5.07, "volume_Å3_per_atom": 20.96, "magnetic_order": "antiferromagnetic", "kind_of_order_is_decided_in_this_method": true, "net_moment_μB_per_formula_unit": 0.0, "dimensions_of_bonding": 2, "is_polar": false, "nearest_neighbours_Å": {"Y–N": 2.42}, "neighbours": {"Y": "3 N at 2.42 Å and 9 Y (3 at 3.33 and 6 at 3.51 Å)", "N": "6 Y at 2.42 Å [NY₆ octahedron]"}, "lowest_mixture_of_other_formulas": [{"formula": "YN", "space_group": "Fm-3m", "share_of_atoms": 0.667, "formation_energy_eV_per_atom": -2.035, "structure_is_from": "the Materials Project"}, {"formula": "Y", "share_of_atoms": 0.333}], "energy_above_that_mixture_meV_per_atom": 81}, "structure": {"cell": {"a": 3.509, "c": 17.685}, "sites": [["Y", "6c", 0, 0, 0.2585], ["N", "3a", 0, 0, 0]], "relaxed_in": "r²SCAN+rVV10", "before_relaxation": {"source": "a calculated one from the Alexandria database", "space_group": "R-3m", "cell": {"a": 3.522, "c": 17.704}, "sites": [["Y", "6c", 0, 0, 0.2577], ["N", "3a", 0, 0, 0]]}}, "notes_on_the_results": {"notes": ["Through its 3 N, Y shares edges with 3 Y, and corners with 9 Y (Y–N–Y 93 to 180°).", "The strongest bonds, judged by their lengths, form layers, and the shortest contact between those is Y–Y at 3.83 Å.", "The formation energy is relative to hcp Y (ferromagnetic in r²SCAN+rVV10, unlike the real metal; the moments lower that metal by about 40 meV per Y atom) and N₂ molecules.", "The relaxed crystal is itself among the listed phases, one from OQMD.", "Only some starts reach its moments, and DFT often gives such a metal moments that the real one lacks, so this one's may not be real."]}, "run_times": {"relaxation_and_ground_state": ["The learned potential PET-MAD, first guess at the structure, which DFT may not use (3 atoms): 8 s on 4 vCPUs (Intel Xeon).", "r²SCAN+rVV10 single point, 8 runs: from 5 s (3 atoms, 196 k-points, spin-polarised) to 18 s (3 atoms, 864 k-points, spin-polarised, light settings) on 4 vCPUs (AMD EPYC), summing to 75 s.", "r²SCAN+rVV10 single point, 3 runs (6 atoms, spin-polarised): from 8 s (432 k-points, light settings) to 14 s (2,000 k-points) on 16 vCPUs (AMD EPYC), summing to 32 s.", "r²SCAN+rVV10 relaxation, 3 runs (3 atoms, spin-polarised): from 13 s to 29 s (both of those: 578 k-points, 7 steps) on 4 vCPUs, summing to 66 s.", "r²SCAN+rVV10 relaxation, 2 runs (spin-polarised, 5 steps): 11 s (6 atoms, 432 k-points) and 21 s (3 atoms, 4,000 k-points) on 16 vCPUs (AMD EPYC).", "r²SCAN+rVV10 single point with band energies (6 atoms, 2,000 k-points, bands at 208 k-points, spin-polarised): 19 s on 16 vCPUs (AMD EPYC).", "Together these used 32 vCPU-minutes."]}}